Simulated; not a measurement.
{"series": "Core levels after adsorption of ZrCp(NMe2)3 on hydroxylated SiO₂", "what_changes": "its form and face", "about": "These values are gathered from the members' own records, and the series may have further members that aren't given here. A pair of members is compared in the methods that have both. The methods disagree on it if two put it in opposite orders, each by more than any stated margin, and it's otherwise too close to tell if one is within that margin. Signs are counted likewise. A percentage is null where the mean size is within the margin. Agreement between methods doesn't show that they're right.", "quantities": [{"quantity": "Zr 3d5/2 binding energy from the clean face's vacuum level, in eV", "methods_and_checks": ["Plane-wave PAW DFT in VASP 6.6.1, as the difference of total energies with and without a core hole, corrected on a surface for the hole's periodic images. Each functional takes the same structure, which r²SCAN+rVV10 in our DFT code relaxed, mostly from a learned potential's proposal. Each element's binding energies are tied to one measured line, so the functionals' agreement on their size shows little, and it's their changes between members that test them. The runs have a frozen core, and on our test molecules r²SCAN's 2p shifts of Al, Si, P and S were on average 6 to 7% larger than all-electron PySCF's, by up to 0.6 eV, and some metals' were off by as large a share or more. A small shift whose initial- and final-state parts nearly cancel can be off by a larger one. A member with unlike atoms of an element gives the sort that its note names. Unless the quantity names an element, that atom can be of another element from one member to the next, as the one that binds comes first. Outside metals each face has its own zero, its vacuum level, so a change of binding energy between faces includes that of their potentials, and spectra wouldn't show it as it stands. Members can differ in their site and coverage, and their own records have the known errors."], "members": [{"member": "α-cristobalite SiO₂(101) with 4.9 single silanols per nm²", "note": "3d5/2 of Zr in ZrCp(NMe2)3 (which has no bond to the surface), bonded to 3 N and 5 C; its sort is unchecked against measurements", "r²SCAN": 186.2, "HSE06": 186.12, "PBEsol": 185.9}, {"member": "amorphous SiO₂ with 4.1 OH per nm²", "note": "3d5/2 of Zr in ZrCp(NMe2)3 (which has no bond to the surface), bonded to 3 N and 5 C; its sort is unchecked against measurements", "r²SCAN": 186.33, "HSE06": 186.27, "PBEsol": 186.02}], "agreement": {"margin": 0.1, "all methods": {"on_each_member's_sign": {"agree": 2, "disagree": 0}, "on_each_pair's_order": {"agree": 1, "disagree": 0}}, "HSE06 against r²SCAN": {"on_each_member's_sign": {"agree": 2, "disagree": 0}, "on_each_pair's_order": {"agree": 1, "disagree": 0}, "mean_difference": -0.07, "mean_absolute_difference_as_percent_of_the_mean_size": 0.0, "mean_absolute_difference_in_changes_between_members_as_percent_of_their_mean_size": 15.4}, "PBEsol against r²SCAN": {"on_each_member's_sign": {"agree": 2, "disagree": 0}, "on_each_pair's_order": {"agree": 1, "disagree": 0}, "mean_difference": -0.305, "mean_absolute_difference_as_percent_of_the_mean_size": 0.2, "mean_absolute_difference_in_changes_between_members_as_percent_of_their_mean_size": 7.7}}}, {"quantity": "shift from free ZrCp(NMe2)3's Zr bonded to 3 N and 5 C, in eV", "methods_and_checks": ["Plane-wave PAW DFT in VASP 6.6.1, as the difference of total energies with and without a core hole, corrected on a surface for the hole's periodic images. Each functional takes the same structure, which r²SCAN+rVV10 in our DFT code relaxed, mostly from a learned potential's proposal. Each element's binding energies are tied to one measured line, so the functionals' agreement on their size shows little, and it's their changes between members that test them. The runs have a frozen core, and on our test molecules r²SCAN's 2p shifts of Al, Si, P and S were on average 6 to 7% larger than all-electron PySCF's, by up to 0.6 eV, and some metals' were off by as large a share or more. A small shift whose initial- and final-state parts nearly cancel can be off by a larger one. A member with unlike atoms of an element gives the sort that its note names. Unless the quantity names an element, that atom can be of another element from one member to the next, as the one that binds comes first. Outside metals each face has its own zero, its vacuum level, so a change of binding energy between faces includes that of their potentials, and spectra wouldn't show it as it stands. Members can differ in their site and coverage, and their own records have the known errors."], "members": [{"member": "α-cristobalite SiO₂(101) with 4.9 single silanols per nm²", "note": "3d5/2 of Zr in ZrCp(NMe2)3 (which has no bond to the surface), bonded to 3 N and 5 C; counted from free ZrCp(NMe2)3's Zr bonded to 3 N and 5 C; its sort is unchecked against measurements", "r²SCAN": 0.74, "HSE06": 0.72, "PBEsol": 0.71}, {"member": "amorphous SiO₂ with 4.1 OH per nm²", "note": "3d5/2 of Zr in ZrCp(NMe2)3 (which has no bond to the surface), bonded to 3 N and 5 C; counted from free ZrCp(NMe2)3's Zr bonded to 3 N and 5 C; its sort is unchecked against measurements", "r²SCAN": 0.87, "HSE06": 0.87, "PBEsol": 0.83}], "agreement": {"margin": 0.1, "all methods": {"on_each_member's_sign": {"agree": 2, "disagree": 0}, "on_each_pair's_order": {"agree": 1, "disagree": 0}}, "HSE06 against r²SCAN": {"on_each_member's_sign": {"agree": 2, "disagree": 0}, "on_each_pair's_order": {"agree": 1, "disagree": 0}, "mean_difference": -0.01, "mean_absolute_difference_as_percent_of_the_mean_size": 1.2, "mean_absolute_difference_in_changes_between_members_as_percent_of_their_mean_size": 15.4}, "PBEsol against r²SCAN": {"on_each_member's_sign": {"agree": 2, "disagree": 0}, "on_each_pair's_order": {"agree": 1, "disagree": 0}, "mean_difference": -0.035, "mean_absolute_difference_as_percent_of_the_mean_size": 4.3, "mean_absolute_difference_in_changes_between_members_as_percent_of_their_mean_size": 7.7}}}, {"quantity": "N 1s binding energy from the clean face's vacuum level, in eV", "methods_and_checks": ["Plane-wave PAW DFT in VASP 6.6.1, as the difference of total energies with and without a core hole, corrected on a surface for the hole's periodic images. Each functional takes the same structure, which r²SCAN+rVV10 in our DFT code relaxed, mostly from a learned potential's proposal. Each element's binding energies are tied to one measured line, so the functionals' agreement on their size shows little, and it's their changes between members that test them. The runs have a frozen core, and on our test molecules r²SCAN's 2p shifts of Al, Si, P and S were on average 6 to 7% larger than all-electron PySCF's, by up to 0.6 eV, and some metals' were off by as large a share or more. A small shift whose initial- and final-state parts nearly cancel can be off by a larger one. A member with unlike atoms of an element gives the sort that its note names. Unless the quantity names an element, that atom can be of another element from one member to the next, as the one that binds comes first. Outside metals each face has its own zero, its vacuum level, so a change of binding energy between faces includes that of their potentials, and spectra wouldn't show it as it stands. Members can differ in their site and coverage, and their own records have the known errors."], "members": [{"member": "α-cristobalite SiO₂(101) with 4.9 single silanols per nm²", "note": "1s of N in ZrCp(NMe2)3 (which has no bond to the surface), bonded to 2 C and Zr; its sort is unchecked against measurements", "r²SCAN": 403.39, "HSE06": 403.38, "PBEsol": 403.57}, {"member": "amorphous SiO₂ with 4.1 OH per nm²", "note": "1s of N in ZrCp(NMe2)3 (which has no bond to the surface), bonded to 2 C and Zr; its sort is unchecked against measurements", "r²SCAN": 403.46, "HSE06": 403.46, "PBEsol": 403.6}], "agreement": {"margin": 0.1, "all methods": {"on_each_member's_sign": {"agree": 2, "disagree": 0}, "on_each_pair's_order": {"agree": 0, "disagree": 0, "too_close_to_tell": 1}}, "HSE06 against r²SCAN": {"on_each_member's_sign": {"agree": 2, "disagree": 0}, "on_each_pair's_order": {"agree": 0, "disagree": 0, "too_close_to_tell": 1}, "mean_difference": -0.005, "mean_absolute_difference_as_percent_of_the_mean_size": 0.0, "mean_absolute_difference_in_changes_between_members_as_percent_of_their_mean_size": null}, "PBEsol against r²SCAN": {"on_each_member's_sign": {"agree": 2, "disagree": 0}, "on_each_pair's_order": {"agree": 0, "disagree": 0, "too_close_to_tell": 1}, "mean_difference": 0.16, "mean_absolute_difference_as_percent_of_the_mean_size": 0.0, "mean_absolute_difference_in_changes_between_members_as_percent_of_their_mean_size": null}}}, {"quantity": "shift from free ZrCp(NMe2)3's N bonded to 2 C and Zr, in eV", "methods_and_checks": ["Plane-wave PAW DFT in VASP 6.6.1, as the difference of total energies with and without a core hole, corrected on a surface for the hole's periodic images. Each functional takes the same structure, which r²SCAN+rVV10 in our DFT code relaxed, mostly from a learned potential's proposal. Each element's binding energies are tied to one measured line, so the functionals' agreement on their size shows little, and it's their changes between members that test them. The runs have a frozen core, and on our test molecules r²SCAN's 2p shifts of Al, Si, P and S were on average 6 to 7% larger than all-electron PySCF's, by up to 0.6 eV, and some metals' were off by as large a share or more. A small shift whose initial- and final-state parts nearly cancel can be off by a larger one. A member with unlike atoms of an element gives the sort that its note names. Unless the quantity names an element, that atom can be of another element from one member to the next, as the one that binds comes first. Outside metals each face has its own zero, its vacuum level, so a change of binding energy between faces includes that of their potentials, and spectra wouldn't show it as it stands. Members can differ in their site and coverage, and their own records have the known errors."], "members": [{"member": "α-cristobalite SiO₂(101) with 4.9 single silanols per nm²", "note": "1s of N in ZrCp(NMe2)3 (which has no bond to the surface), bonded to 2 C and Zr; counted from free ZrCp(NMe2)3's N bonded to 2 C and Zr (the mean of 3 such atoms, at 402.79 eV in r²SCAN, which lie from 402.59 to 402.92); its sort is unchecked against measurements", "r²SCAN": 0.6, "HSE06": 0.57, "PBEsol": 0.58}, {"member": "amorphous SiO₂ with 4.1 OH per nm²", "note": "1s of N in ZrCp(NMe2)3 (which has no bond to the surface), bonded to 2 C and Zr; counted from free ZrCp(NMe2)3's N bonded to 2 C and Zr (the mean of 3 such atoms, at 402.79 eV in r²SCAN, which lie from 402.59 to 402.92); its sort is unchecked against measurements", "r²SCAN": 0.66, "HSE06": 0.65, "PBEsol": 0.61}], "agreement": {"margin": 0.1, "all methods": {"on_each_member's_sign": {"agree": 2, "disagree": 0}, "on_each_pair's_order": {"agree": 0, "disagree": 0, "too_close_to_tell": 1}}, "HSE06 against r²SCAN": {"on_each_member's_sign": {"agree": 2, "disagree": 0}, "on_each_pair's_order": {"agree": 0, "disagree": 0, "too_close_to_tell": 1}, "mean_difference": -0.02, "mean_absolute_difference_as_percent_of_the_mean_size": 3.2, "mean_absolute_difference_in_changes_between_members_as_percent_of_their_mean_size": null}, "PBEsol against r²SCAN": {"on_each_member's_sign": {"agree": 2, "disagree": 0}, "on_each_pair's_order": {"agree": 0, "disagree": 0, "too_close_to_tell": 1}, "mean_difference": -0.035, "mean_absolute_difference_as_percent_of_the_mean_size": 5.6, "mean_absolute_difference_in_changes_between_members_as_percent_of_their_mean_size": null}}}, {"quantity": "C 1s binding energy from the clean face's vacuum level, in eV", "methods_and_checks": ["Plane-wave PAW DFT in VASP 6.6.1, as the difference of total energies with and without a core hole, corrected on a surface for the hole's periodic images. Each functional takes the same structure, which r²SCAN+rVV10 in our DFT code relaxed, mostly from a learned potential's proposal. Each element's binding energies are tied to one measured line, so the functionals' agreement on their size shows little, and it's their changes between members that test them. The runs have a frozen core, and on our test molecules r²SCAN's 2p shifts of Al, Si, P and S were on average 6 to 7% larger than all-electron PySCF's, by up to 0.6 eV, and some metals' were off by as large a share or more. A small shift whose initial- and final-state parts nearly cancel can be off by a larger one. A member with unlike atoms of an element gives the sort that its note names. Unless the quantity names an element, that atom can be of another element from one member to the next, as the one that binds comes first. Outside metals each face has its own zero, its vacuum level, so a change of binding energy between faces includes that of their potentials, and spectra wouldn't show it as it stands. Members can differ in their site and coverage, and their own records have the known errors."], "members": [{"member": "α-cristobalite SiO₂(101) with 4.9 single silanols per nm²", "note": "1s of C in ZrCp(NMe2)3 (which has no bond to the surface), bonded to H, 2 C and Zr; its sort is unchecked against measurements", "r²SCAN": 290.32, "HSE06": 290.42, "PBEsol": 290.34}, {"member": "amorphous SiO₂ with 4.1 OH per nm²", "note": "1s of C in ZrCp(NMe2)3 (which has no bond to the surface), bonded to 3 H and N; its sort is unchecked against measurements", "r²SCAN": 291.33, "HSE06": 291.34, "PBEsol": 291.27}], "agreement": {"margin": 0.1, "all methods": {"on_each_member's_sign": {"agree": 2, "disagree": 0}, "on_each_pair's_order": {"agree": 1, "disagree": 0}}, "HSE06 against r²SCAN": {"on_each_member's_sign": {"agree": 2, "disagree": 0}, "on_each_pair's_order": {"agree": 1, "disagree": 0}, "mean_difference": 0.055, "mean_absolute_difference_as_percent_of_the_mean_size": 0.0, "mean_absolute_difference_in_changes_between_members_as_percent_of_their_mean_size": 8.9}, "PBEsol against r²SCAN": {"on_each_member's_sign": {"agree": 2, "disagree": 0}, "on_each_pair's_order": {"agree": 1, "disagree": 0}, "mean_difference": -0.02, "mean_absolute_difference_as_percent_of_the_mean_size": 0.0, "mean_absolute_difference_in_changes_between_members_as_percent_of_their_mean_size": 7.9}}}, {"quantity": "shift from free ZrCp(NMe2)3's C bonded to H, 2 C and Zr, in eV", "methods_and_checks": ["Plane-wave PAW DFT in VASP 6.6.1, as the difference of total energies with and without a core hole, corrected on a surface for the hole's periodic images. Each functional takes the same structure, which r²SCAN+rVV10 in our DFT code relaxed, mostly from a learned potential's proposal. Each element's binding energies are tied to one measured line, so the functionals' agreement on their size shows little, and it's their changes between members that test them. The runs have a frozen core, and on our test molecules r²SCAN's 2p shifts of Al, Si, P and S were on average 6 to 7% larger than all-electron PySCF's, by up to 0.6 eV, and some metals' were off by as large a share or more. A small shift whose initial- and final-state parts nearly cancel can be off by a larger one. A member with unlike atoms of an element gives the sort that its note names. Unless the quantity names an element, that atom can be of another element from one member to the next, as the one that binds comes first. Outside metals each face has its own zero, its vacuum level, so a change of binding energy between faces includes that of their potentials, and spectra wouldn't show it as it stands. Members can differ in their site and coverage, and their own records have the known errors."], "members": [{"member": "α-cristobalite SiO₂(101) with 4.9 single silanols per nm²", "note": "1s of C in ZrCp(NMe2)3 (which has no bond to the surface), bonded to H, 2 C and Zr; counted from free ZrCp(NMe2)3's C bonded to H, 2 C and Zr; its sort is unchecked against measurements", "r²SCAN": 0.49, "HSE06": 0.47, "PBEsol": 0.45}, {"member": "amorphous SiO₂ with 4.1 OH per nm²", "note": "1s of C in ZrCp(NMe2)3 (which has no bond to the surface), bonded to H, 2 C and Zr; counted from free ZrCp(NMe2)3's C bonded to H, 2 C and Zr; its sort is unchecked against measurements", "r²SCAN": 0.67, "HSE06": 0.69, "PBEsol": 0.64}], "agreement": {"margin": 0.1, "all methods": {"on_each_member's_sign": {"agree": 2, "disagree": 0}, "on_each_pair's_order": {"agree": 1, "disagree": 0}}, "HSE06 against r²SCAN": {"on_each_member's_sign": {"agree": 2, "disagree": 0}, "on_each_pair's_order": {"agree": 1, "disagree": 0}, "mean_difference": 0.0, "mean_absolute_difference_as_percent_of_the_mean_size": 3.4, "mean_absolute_difference_in_changes_between_members_as_percent_of_their_mean_size": 22.2}, "PBEsol against r²SCAN": {"on_each_member's_sign": {"agree": 2, "disagree": 0}, "on_each_pair's_order": {"agree": 1, "disagree": 0}, "mean_difference": -0.035, "mean_absolute_difference_as_percent_of_the_mean_size": 6.0, "mean_absolute_difference_in_changes_between_members_as_percent_of_their_mean_size": 5.6}}}, {"quantity": "shift from free ZrCp(NMe2)3's C bonded to 3 H and N, in eV", "methods_and_checks": ["Plane-wave PAW DFT in VASP 6.6.1, as the difference of total energies with and without a core hole, corrected on a surface for the hole's periodic images. Each functional takes the same structure, which r²SCAN+rVV10 in our DFT code relaxed, mostly from a learned potential's proposal. Each element's binding energies are tied to one measured line, so the functionals' agreement on their size shows little, and it's their changes between members that test them. The runs have a frozen core, and on our test molecules r²SCAN's 2p shifts of Al, Si, P and S were on average 6 to 7% larger than all-electron PySCF's, by up to 0.6 eV, and some metals' were off by as large a share or more. A small shift whose initial- and final-state parts nearly cancel can be off by a larger one. A member with unlike atoms of an element gives the sort that its note names. Unless the quantity names an element, that atom can be of another element from one member to the next, as the one that binds comes first. Outside metals each face has its own zero, its vacuum level, so a change of binding energy between faces includes that of their potentials, and spectra wouldn't show it as it stands. Members can differ in their site and coverage, and their own records have the known errors."], "members": [{"member": "α-cristobalite SiO₂(101) with 4.9 single silanols per nm²", "note": "1s of C in ZrCp(NMe2)3 (which has no bond to the surface), bonded to 3 H and N; counted from free ZrCp(NMe2)3's C bonded to 3 H and N; its sort is unchecked against measurements", "r²SCAN": 0.29, "HSE06": 0.29, "PBEsol": 0.25}, {"member": "amorphous SiO₂ with 4.1 OH per nm²", "note": "1s of C in ZrCp(NMe2)3 (which has no bond to the surface), bonded to 3 H and N; counted from free ZrCp(NMe2)3's C bonded to 3 H and N; its sort is unchecked against measurements", "r²SCAN": 0.52, "HSE06": 0.54, "PBEsol": 0.47}], "agreement": {"margin": 0.1, "all methods": {"on_each_member's_sign": {"agree": 2, "disagree": 0}, "on_each_pair's_order": {"agree": 1, "disagree": 0}}, "HSE06 against r²SCAN": {"on_each_member's_sign": {"agree": 2, "disagree": 0}, "on_each_pair's_order": {"agree": 1, "disagree": 0}, "mean_difference": 0.01, "mean_absolute_difference_as_percent_of_the_mean_size": 2.5, "mean_absolute_difference_in_changes_between_members_as_percent_of_their_mean_size": 8.7}, "PBEsol against r²SCAN": {"on_each_member's_sign": {"agree": 2, "disagree": 0}, "on_each_pair's_order": {"agree": 1, "disagree": 0}, "mean_difference": -0.045, "mean_absolute_difference_as_percent_of_the_mean_size": 11.1, "mean_absolute_difference_in_changes_between_members_as_percent_of_their_mean_size": 4.3}}}]}